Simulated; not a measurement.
{"formula": "Sr2Cu4Sn3Ge", "space_group": "P-4m2", "property": "Mössbauer parameters", "of": {"nucleus": "119Sn"}, "method": {"name": "r²SCAN", "program": "dft", "known_error": "In our tests its isomer shifts missed 27 measured ones by 0.12 mm/s on average, and its splittings were typically a quarter off, and too large for tin(II)."}, "notes": ["The parameters are for atoms at rest. Velocities are for the γ ray of 23.87 keV. The splitting has the sign of eQVzz, for the excited level's tabulated quadrupole moment Q of −132 mb (Stone, IAEA, INDC(NDS)-0833, 2021). A site's number counts its element's sites in the structure's order.", "The isomer shift is against CaSnO₃ or SnO₂, from the density at the nucleus by a straight line that is fitted to the measured shifts of 27 sites. How well it ranks similar crystals hasn't been tested.", "Spin–orbit coupling is left out, which can move the gradients at and beside Sn. In our tests it moved some heavy elements' by next to nothing, and Bi's in Bi₂Se₃ by over half."], "structure": {"cell": {"a": 4.468, "c": 10.643}, "sites": [["Sr", "2g", 0, 0.5, 0.2488], ["Cu", "1a", 0, 0, 0], ["Cu", "1b", 0.5, 0.5, 0], ["Cu", "2g", 0, 0.5, 0.6258], ["Sn", "1c", 0.5, 0.5, 0.5], ["Sn", "2g", 0, 0.5, 0.8723], ["Ge", "1d", 0, 0, 0.5]], "relaxed_in": "r²SCAN", "starting_structure": "a calculated one from the Alexandria database"}, "values": {"sites": {"Sn1": {"isomer_shift_mm_per_s": 2.03, "quadrupole_splitting_mm_per_s": 1.34, "Vzz_1e21_V_per_m2": -16.1, "asymmetry": 0, "Vzz_axis": "along c"}, "Sn2": {"isomer_shift_mm_per_s": 1.84, "quadrupole_splitting_mm_per_s": -0.27, "Vzz_1e21_V_per_m2": 3.19, "asymmetry": 0.11, "Vzz_axis": "along c (towards a neighbouring Cu)"}}, "mean_isomer_shift_mm_per_s": 1.91}, "ground_state": {"method": "r²SCAN", "program": "dft", "energy_above_hull_meV_per_atom": 51, "magnetic_order": "none"}, "notes_on_the_results": {"notes": ["At Sn2, a coarser mesh of k-points changes the quadrupole splitting by 0.01 mm/s.", "By Löwdin's projections, Sn1's valence shell holds 1.44 s and 2.88 p electrons, of which the p orbital along the axis of Vzz holds 1.14 electrons, and the two across it 0.87 each on average; Sn2's valence shell holds 1.42 s and 3.23 p electrons, of which the p orbital along the axis of Vzz holds 1.04 electrons, and the two across it 1.10 each on average. These counts move charge from anions to cations, so they compare only between sites with like neighbours, and to about 0.03 electron. In our tests such counts followed large changes of a gradient, but not always those of about 10%. In a few test crystals an s electron was worth about +3.6 mm/s of shift, and a p electron −0.4."]}, "run_times": {"this_property": ["r²SCAN single point with electric field gradients (10 atoms, 1,960 k-points): 47 s on 16 vCPUs (AMD EPYC).", "r²SCAN single point with electric field gradients (10 atoms, 864 k-points): 62 s on 4 vCPUs (AMD EPYC).", "r²SCAN single point (10 atoms, 432 k-points): 57 s on 4 vCPUs (AMD EPYC).", "Together these used 20 vCPU-minutes."]}}